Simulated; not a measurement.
{"formula": "Na3Tm2InSe6", "space_group": "C2/m", "property": "point defect", "of": {"defect": "Eu on Na's site", "site": ["Na", "4g", 0, 0.3342, 0]}, "method": {"name": "HSE06 supercell at one k-point, with the atoms held where r²SCAN+rVV10 left them after a search in PBEsol, and corrected for its size", "program": "VASP 6.6.1, with our DFT code for the band gap and the permittivities, and pydefect 0.10.1 for the correction", "known_error": "Levels of a 4f shell weren't checked against measurement, but in r²SCAN Eu's lay 1.1 and 2.9 eV nearer the valence band, in two crystals, than an empirical model of spectra puts them."}, "notes": ["Charges from +4 to 0 were calculated, in a supercell of 48 atoms whose images lie 10.8 Å apart. There, at one mean-value k-point, away from Γ, VASP relaxed 18 defect structures with PBEsol, and then, with r²SCAN+rVV10, the best at each charge that the defect held. A relaxation stops, often at its first step in the second functional, once it is predicted to gain under 4 meV more in the first or 8 meV in the second, and that gain is counted. One that runs out of steps may have up to 50 meV left. The size correction (after Kumagai and Oba) uses a static permittivity of 9.2 to 16.6 by axis. Of two sites it is on the one that is lowest at a charge of +2, by 0.08 eV in PBEsol. Its other charges were started only there, and on another site its levels may differ.", "Each charge's spin was set by Hund's rule.", "The remaining notes are on the crystal's structure and ground state.", "Tm is calculated as trivalent, with its 4f electrons held in the core, so their moment and levels are left out. Its PAW file is pslibrary's, regenerated with an added f projector that was set by agreement with VASP.", "Tm's empty 4f level may really lie below the conduction band, and narrow the gap.", "The gap in r²SCAN+rVV10 is typically 20 to 30% too narrow, by our tests."], "caution": "Some of these results are doubtful; see the notes after them.", "values": {"stable_charges": null, "transition_levels": null}, "structure": {"cell": {"a": 6.973, "b": 12.076, "c": 7.272, "beta": 108.61}, "sites": [["Na", "2a", 0, 0, 0], ["Na", "4g", 0, 0.3342, 0], ["Tm", "4h", 0, 0.1667, 0.5], ["In", "2d", 0, 0.5, 0.5], ["Se", "4i", 0.247, 0, 0.7281], ["Se", "8j", 0.2409, 0.3353, 0.7289]], "relaxed_in": "r²SCAN+rVV10", "starting_structure": "a calculated one from the Alexandria database"}, "ground_state": {"method": "r²SCAN+rVV10", "program": "our DFT code", "energy_above_hull_meV_per_atom": 19, "magnetic_order_without_4f_moments": "none"}, "notes_on_the_results": {"notes": ["VASP then ran HSE06 on three of the defect's structures and on the perfect cell, with the atoms held. Those are the states that were stable in r²SCAN or might become so, with any other spin that lay lowest in PBEsol but that neither of the two could hold, and the hybrid hasn't tested any other charge. The valence-band top is the perfect cell's highest level, moved by r²SCAN's step from its k-point to the true top, and the gap of 2.2 eV is HSE06's by our DFT code. The 4f electrons of Tm are held in the core, so any band edge, level or trapping that they would bring is left out.", "Its levels in HSE06 aren't settled, since not every run finished soundly.", "Counting from the valence-band top, the study from r²SCAN+rVV10's energies, in the same gap, has (+2/+1) at 0.57 eV; (+1/0) at 2.11 eV.", "These further numbers aren't settled. A state at a charge of 0 isn't counted, since some of the charge is in a band. If it is counted, then by HSE06's own states, at +1 and 0, (+1/0) lies 0.10 eV below the conduction-band bottom. The energy of so spread an electron depends on the cell. At its one k-point, the perfect crystal's lowest empty level lies 0.18 eV above the conduction-band bottom, and the electron gains up to 0.11 eV by exchange with itself."]}, "run_times": {"this_property": ["Our DFT code, r²SCAN single point, 2 runs (12 atoms): 21 s (32 k-points) and 47 s (135 k-points) on 4 vCPUs (Intel Xeon).", "Our DFT code, r²SCAN single point with band energies (12 atoms, 32 k-points, bands at 84 k-points): 12 s on 16 vCPUs (AMD EPYC).", "Our DFT code, r²SCAN single point with band energies, 3 runs (12 atoms): from 13 s (32 k-points, bands at 11 k-points) to 25 s (84 k-points, bands at 4 k-points) on 4 vCPUs (Intel Xeon), summing to 57 s.", "Our DFT code, HSE06 single point with band energies (12 atoms, 36 k-points, bands at 2 k-points): 97 s on 16 vCPUs (AMD EPYC).", "Our DFT code, r²SCAN DFPT Γ-point phonons, permittivity and Born charges with their ground state (12 atoms, 60 k-points, 320-point k-mesh for the field's response in a reduced basis): 15 min on 16 vCPUs (Intel Xeon).", "pydefect, finite-size charge corrections, 17 runs: 1 to 3 s each on 4 vCPUs (AMD EPYC), summing to 30 s.", "Its runs, timed or not, include those on the perfect crystal, and the semilocal search for the defect's structures."]}}